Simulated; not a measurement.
{"formula": "CrNi5Ir2", "space_group": "Pbam", "property": "Mössbauer parameters", "of": {"nucleus": "193Ir"}, "method": {"name": "r²SCAN", "program": "dft", "known_error": "These runs use the DFT code's usual PAW data, as the ground state did."}, "notes": ["The hyperfine field rests on the calculated magnetic order, leaves out its orbital and dipolar parts, which can be as large, and isn't given as a value. It has hardly been tested at this nucleus, and may be several times off.", "Spin–orbit coupling is left out, which can move the gradients at and beside Ir. In our tests it moved some heavy elements' by next to nothing, and Bi's in Bi₂Se₃ by over half.", "The gradients are those of the magnetic state, whose order, uneven filling of the orbitals or slight distortion can give a site a gradient or an asymmetry that the structure's symmetry forbids.", "Where the asymmetry is near 1, the signs and Vzz's axis say little.", "The remaining notes are on the crystal's structure and ground state.", "r²SCAN puts the magnetic metals Cr, Fe and Co too low in energy beside many of their compounds, so one that has been made can seem unstable, most of all where that element is among its competing phases.", "r²SCAN can give a metal moments that are too large, or that the real one lacks, and can choose the wrong order."], "caution": "The crystal's structure or ground state is in some doubt; see the notes after the results.", "structure": {"cell": {"a": 5.112, "b": 14.347, "c": 2.605}, "sites": [["Cr", "2a", 0, 0, 0], ["Ni", "2c", 0, 0.5, 0], ["Ni", "4g", 0.0003, 0.2472, 0], ["Ni", "4h", 0.2442, 0.373, 0.5], ["Ir", "4h", 0.2513, 0.1261, 0.5]], "relaxed_in": "r²SCAN", "starting_structure": "a calculated one from the Alexandria database"}, "values": {"sites": {"Ir": {"isomer_shift_mm_per_s": 1.19, "quadrupole_splitting_mm_per_s": -0.89, "Vzz_1e21_V_per_m2": -5.13, "asymmetry": 0.88, "Vzz_axis": "towards a neighbouring Ir", "contact_hyperfine_field_T": null}}}, "ground_state": {"method": "r²SCAN", "program": "dft", "energy_above_hull_meV_per_atom": 100, "magnetic_order": "ferrimagnetic", "kind_of_order_is_decided_in_this_method": false}, "notes_on_the_results": {"notes": ["The parameters are for atoms at rest. Velocities are for the γ ray of 73 keV. The splitting has the sign of eQVzz, for the ground level's tabulated quadrupole moment Q of +751 mb (Stone, IAEA, INDC(NDS)-0833, 2021).", "At Ir, a coarser mesh of k-points changes the quadrupole splitting by 0.04 mm/s.", "At Ir the calculation gives a contact hyperfine field of −23.3 T, counted as positive along the crystal's net spin moment.", "By Löwdin's projections in the DFT code, Ir's d orbitals hold 8.04 electrons, and dxy + dx²−y² − (dxz + dyz)/2 − dz² is +0.12, with z along the axis of Vzz. These counts move charge from anions to cations, so they compare only between sites with like neighbours, and to about 0.03 electron. A positive imbalance makes Vzz more positive, but uneven p orbitals, which aren't counted, often outweigh it.", "The isomer shift is against Ir metal, from the density at the nucleus by a straight line that is fitted to the measured shifts of 7 sites. So few sites make the known error itself unsure, and five of them are complex ions, which we calculated in salts of our own choice.", "The remaining notes are on the crystal's structure and ground state.", "The magnetic order is undecided, since the runs disagree on how the lowest states rank."]}, "run_times": {"this_property": ["r²SCAN single point with electric field gradients (32 atoms, 270 k-points, spin-polarised): 7.6 min on 16 vCPUs (Intel Xeon).", "r²SCAN single point with electric field gradients on a coarser k-mesh as a check (32 atoms, 128 k-points, spin-polarised): 4.2 min on 16 vCPUs (Intel Xeon).", "r²SCAN single point (32 atoms, 240 k-points, spin-polarised): 9.2 min on 16 vCPUs (Intel Xeon).", "Together these used 5.6 vCPU-hours."]}}